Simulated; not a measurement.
{"formula": "Mg4PdSn3", "space_group": "P4/mmm", "property": "optical response and colour of a metal", "method": {"name": "r²SCAN", "program": "dft", "known_error": "In our tests on 21 metals, its reflectance near 633 nm missed the measured one by 4 percentage points in the median, but by 19 to 28 in copper, TiN and AuAl₂, and in an earlier test by 38 in VN."}, "notes": ["The spectrum is that of independent particles, without local fields or spin–orbit coupling. The free electrons' damping isn't calculated, but taken as 0.1 eV. The transitions between bands are smeared by 0.1 eV, and their lifetimes, which would smooth peaks and dips, are left out.", "A reflectance is a flat surface's at normal incidence, and the colour is that of its mirror reflection in daylight. They and ε are means over polarisations. The film is free-standing and has that mean ε, and the sunlight is AM1.5G. The sphere is far smaller than the wavelength, and a value for a range is a mean over photon energy. The dip is the lowest clear local minimum from 390 to 750 nm, and its place is only rough.", "The lowest plasmon is taken as the first energy at which ε₁ rises through zero with an ε₂ under 2, or under 5 if that zero is sharp. The strongest peak of energy loss can lie far higher. Over 8 eV ε₁ often grazes zero, so the plasmon can be many eV wide, and another zero could have counted. Its energy hasn't been tested against measurement.", "The remaining notes are on the crystal's structure and ground state.", "r²SCAN puts grey tin, the reference for Sn, about 0.1 eV per atom too far below white tin, the metal (against the real difference in Mehl et al., arXiv:2010.07168). So a metal's formation energy can be about 0.1 eV too high for each Sn atom, as our fit to measured intermetallics also finds, with a wide scatter. That changes its energy above the hull only where elemental Sn is a competing phase."], "caution": "The crystal's structure or ground state is in some doubt; see the notes after the results.", "structure": {"cell": {"a": 3.274, "c": 15.95}, "sites": [["Mg", "2g", 0, 0, 0.0941], ["Mg", "2g", 0, 0, 0.3647], ["Pd", "1c", 0.5, 0.5, 0], ["Sn", "1d", 0.5, 0.5, 0.5], ["Sn", "2h", 0.5, 0.5, 0.2303]], "relaxed_in": "r²SCAN", "starting_structure": "a calculated one from the Alexandria database"}, "values": {"unscreened_plasma_energy_of_free_electrons_eV": 7.9, "least_unscreened_plasma_energy_over_polarisations_eV": 5.38, "polarisation_of_plasmon_and_onset": "across c", "lowest_plasmon_eV": 12.8, "interband_onset_eV": null, "reflectance_percent": {"450 nm": 65, "550 nm": 80, "633 nm": 86, "650 nm": 86}, "permittivity_at_633_nm": {"ε1": -25, "ε2": 12}, "dip_in_reflectance": {"wavelength_nm": 420, "reflectance_percent": 59}, "interband_ε2": {"0.5 eV": 97, "0.75 eV": 53, "1 eV": 35, "1.25 eV": 36, "1.5 eV": 28, "2 eV": 10, "3 eV": 11, "5 eV": 3.5}, "plasmonic_quality_−ε1/ε2_at_633_nm": 2.2, "colour_CIELAB": {"L*": 92, "a*": -1, "b*": 12, "C*": 12}, "sunlight_absorbed_by_an_opaque_piece_percent": 18, "daylight_through_a_10_nm_film_percent": 27, "width_of_hyperbolic_range_eV": 0.0, "absorption_of_a_small_sphere_in_water_um2_per_um3": {"400 to 700 nm": 15, "700 to 1350 nm": 1.2}, "mean_interband_ε2_from_800_to_2500_nm": 49}, "ground_state": {"method": "r²SCAN", "program": "dft", "energy_above_hull_meV_per_atom": 113, "magnetic_order": "none"}, "notes_on_the_results": {"notes": ["The free electrons' plasma energy is 7.90 eV (8.9 across c and 5.4 along c). The plasmon is given for light polarised across c, where the crystal conducts best. With the transitions between bands, the lowest plasmon lies at 12.80 eV, where that polarisation's ε₁ rises through zero and ε₂, with the free electrons' part, is 0.37.", "Up to 8 eV, the mean ε₂ of the transitions between bands has a local peak of 13 at 3.2 eV. For light polarised across c, the ε₂ of the transitions between bands is already over 1 at 0.3 eV, the lowest energy that is looked at, so no onset is given. A clear window, in which it stays under 1 just above the plasmon, is looked for only where the plasmon lies under 5 eV.", "At 633 nm, depending on the polarisation, it reflects 87% across c and 83% along c, a contrast of 4 points.", "The absorption of a small sphere of it in water has no strong, clear peak between 0.5 and 5 eV, but rises to 104 μm² per μm³ by 5 eV. The sphere's plasmon needs ε₁ near −3.5 and a small ε₂.", "From 0.90 eV to 1.19 eV, ε₁ is negative for one polarisation and positive for another. But to count as hyperbolic it has to be larger in size than ε₂ in both, and no such range is 0.05 eV wide. Within that stretch it comes nearest at 1.04 eV, where ε is −96 + 31i across c and 14 + 62i along c.", "The remaining notes are on the crystal's structure and ground state.", "The crystal's relaxation moved far from the starting structure."]}, "run_times": {"this_property": ["r²SCAN single point with independent-particle optics (8 atoms, 507 k-points, 107 bands, k·p interpolation between the k-points): 1.8 min on 4 vCPUs (Intel Xeon)."]}}